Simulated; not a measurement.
{"formula": "YCo2B2", "space_group": "I4/mmm", "property": "surface energy and work function", "of": {"face": "(1 0 1)", "termination": "B, with Co at 0.31 Å beneath it as cut"}, "method": {"name": "r²SCAN on a slab", "program": "dft", "known_error": "In our r²SCAN tests, work functions were 0.2 eV too low on average and up to 0.7 (37 faces of 16 crystals), and five elements' mean surface energies within 21% of measurement; compounds' are untested."}, "notes": ["Those differ slightly, which adds to the error of any difference between the runs, and can by itself fail a check.", "The slab has no spin, so any moment that Co would take up at the face is left out.", "The surface stress is rough: in our test on one face of a metal, it went from 0.8 to 1.9 N/m with the mesh and the thickness.", "The slab is bare and stoichiometric. A learned potential (PET-OMat) chose its cut and starting positions, from which r²SCAN relaxed it. A reconstruction may have been missed, and no other thickness was tried."], "caution": "The crystal's structure or ground state is in some doubt; see the notes after the results.", "structure": {"cell": {"a": 3.531, "c": 9.425}, "sites": [["Y", "2a", 0, 0, 0], ["Co", "4d", 0, 0.5, 0.25], ["B", "4e", 0, 0, 0.3451]], "relaxed_in": "r²SCAN", "starting_structure": "a calculated one from the Materials Project", "slab": {"atoms": 25, "thickness_A": 16.5, "surface_cell": {"a": 3.53, "b": 5.33, "gamma": 109.3}}}, "values": {"surface_energy_J_per_m2": 2.67, "work_function_eV": 4.85, "tensile_surface_stress_averaged_over_directions_N_per_m": 1.1, "outer_atoms_move_out_from_slab_middle_A": {"B": -0.13}}, "ground_state": {"method": "r²SCAN", "program": "dft", "energy_above_hull_meV_per_atom": 0, "magnetic_order": "none"}, "notes_on_the_results": {"notes": ["The cut breaks 22.5 Y–B (2.89 Å), 11.3 Co–B (1.98 Å), 11.3 Co–Co (2.50 Å), 11.3 Y–Co (2.94 Å) and 5.6 Y–Y (3.53 Å) bonds per nm², for the two new faces together.", "The remaining notes are on the crystal's structure and ground state.", "Learned potentials relaxed some other structures of this formula and put them higher, and DFT didn't calculate them, so one may still be lower."]}, "run_times": {"this_property": ["The learned potential PET-OMat, first guess at the structure, which DFT may not use (5 atoms): 7 s on 4 vCPUs (AMD EPYC).", "The learned potential PET-OMat, screening and relaxations of candidate slabs, 3 runs (at most 112 atoms): from 30 s (1 face) to 2.3 min (12 faces) on 16 vCPUs, summing to 3.5 min.", "r²SCAN relaxation in a fixed cell, 4 runs (cell with vacuum): from 15 s (15 atoms, 121 k-points, 5 steps) to 41 s (30 atoms, 55 k-points, 5 steps) on 16 vCPUs (AMD EPYC), summing to 2.1 min.", "r²SCAN single point, 4 runs: from 27 s to 56 s (both of those: 5 atoms, 3,584 k-points) on 4 vCPUs (AMD EPYC), summing to 2.7 min.", "r²SCAN single point, 3 runs: from 16 s (10 atoms, 1,694 k-points) to 60 s (30 atoms, 128 k-points, cell with vacuum) on 16 vCPUs (AMD EPYC), summing to 1.9 min.", "r²SCAN single point (30 atoms, 121 k-points, cell with vacuum): 50 s on 16 vCPUs (AMD EPYC).", "Together these used 2.4 vCPU-hours.", "These runs were for 4 cuts of its faces together."]}}